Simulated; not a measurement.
{"formula": "Na3Sr3Bi2Sb", "space_group": "P-62m", "property": "effective masses", "method": {"name": "r²SCAN+rVV10 without spin–orbit coupling or phonons, as the bare bands' conductivity masses, averaged over each edge's carriers at 300 K", "program": "The DFT code and BoltzTraP2 26.3.1", "known_error": "Without spin–orbit coupling, masses in compounds of Tl, Pb, Bi, Po or At can be far off, and in our tests on two lead chalcogenides were about four times the measured ones or more."}, "notes": ["A carrier's mass is the harmonic mean over directions.", "The distance to the next band is the least at one k-point, among the states within 0.1 eV of the edge.", "Spin–orbit coupling on its heavy atoms can change the masses markedly.", "The remaining notes are on the crystal's structure and ground state.", "The ground state's two gaps alone don't show whether spin–orbit coupling has inverted the bands.", "Without spin–orbit coupling, the gap in r²SCAN+rVV10 of a compound of Pb, Bi or Po can be far wider than the real one, as it is in PbTe and Bi₂Te₃.", "With spin–orbit coupling a gap in r²SCAN+rVV10 is usually too narrow, unless the bands are inverted, so it needn't be nearer the real one than the gap without."], "caution": "Some of these results are doubtful; see the notes after them.", "values": {"electron_mass_mₑ": 0.13, "electron_masses_by_direction_mₑ": {"in the ab plane": 0.17, "along c": 0.093}, "electron_density_of_states_mass_mₑ": 0.13, "effective_density_of_conduction_states_at_300_K_per_cm3": 1.2e+18, "conduction_bottom_at": "Γ", "distance_to_the_next_conduction_band_eV": 0.39, "hole_mass_mₑ": 0.39, "hole_masses_by_direction_mₑ": {"in the ab plane": 1.4, "along c": 0.16}, "hole_density_of_states_mass_mₑ": 0.59, "effective_density_of_valence_states_at_300_K_per_cm3": 1.1e+19, "valence_top_at": "Γ", "distance_to_the_next_valence_band_eV": 0.07}, "structure": {"cell": {"a": 8.302, "c": 4.904}, "sites": [["Na", "3f", 0.2383, 0, 0], ["Sr", "3g", 0.5854, 0, 0.5], ["Bi", "2c", "1/3", "2/3", 0], ["Sb", "1b", 0, 0, 0.5]], "relaxed_in": "r²SCAN+rVV10", "starting_structure": "a calculated one from the Open Quantum Materials Database"}, "ground_state": {"method": "r²SCAN+rVV10", "program": "dft", "energy_above_hull_meV_per_atom": 2, "magnetic_order": "none"}, "notes_on_the_results": {"notes": ["Spin–orbit coupling may invert these bands, which would make these masses false."]}, "run_times": {"this_property": ["r²SCAN+rVV10 single point with band energies, 2 runs (9 atoms, 45 k-points): 17 s (bands at 25 k-points) and 30 s (bands at 55 k-points) on 4 vCPUs (Intel Xeon).", "r²SCAN+rVV10 single point with band energies, 4 runs (9 atoms, 45 k-points): from 6 s (bands at 57 k-points) to 35 s (bands at 320 k-points) on 16 vCPUs, summing to 74 s.", "BoltzTraP2, band interpolation and Boltzmann transport (9 atoms, 6 bands, 180 irreducible k-points): 9 s on 4 vCPUs (AMD EPYC).", "Together these used 23 vCPU-minutes."]}}